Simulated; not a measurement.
{"title": "an adsorbed TiCl₂ taking Cl from the terrace, and leaving as TiCl₃, on Ti(0001) with 4 Cl on the cell's terrace", "sort": "a metal adatom's uptake of a ligand, and its desorption", "process": "chemical etching, by neutral molecules or atoms in a vacuum, with no ions, light or solvent", "equation": "*TiCl₂ + *Cl → TiCl₃(g)", "notation": "A star marks an atom or group that is bound to the metal, and (g) one molecule in the gas. The adatom is written with every ligand that touches it, whether or not that also touches the terrace.", "surface": "Ti(0001), with one Ti adatom as *TiCl₂, and 4 further Cl on the terrace in each cell (3.4 per nm²). A learned potential relaxed 240 arrangements, and DFT 3 of the lowest that have just those ligands on the adatom, a further Cl near it and a whole terrace. The lowest that kept those ligands and the terrace in DFT began the search for paths. But the energies count from a form that r²SCAN+rVV10 puts about 0.12 eV lower. It came from a later check, which compared the minima that DFT had already met with any new ones that a learned potential proposed and DFT relaxed, with the further Cl at any distance. Another may be lower still.", "series": [{"series": "A metal's adatom takes a ligand from the terrace and desorbs (the element that it takes: Cl; the atoms of that element that it already has: 2; its other ligands, which are O atoms: 0; the atoms of that element on the cell's terrace: 4)", "what_changes": "the metal and its face", "here": "Ti on Ti(0001)"}, {"series": "A metal's adatom takes a ligand from the terrace and desorbs (the metal and its face: Ti on Ti(0001); the atoms of that element that it already has: 2; its other ligands, which are O atoms: 0; the atoms of that element on the cell's terrace: 4)", "what_changes": "the element that it takes", "here": "Cl"}, {"series": "A metal's adatom takes a ligand from the terrace and desorbs (the metal and its face: Ti on Ti(0001); the element that it takes: Cl; its other ligands, which are O atoms: 0; the atoms of that element on the cell's terrace: 4)", "what_changes": "the atoms of that element that it already has", "here": 2}, {"series": "A metal's adatom takes a ligand from the terrace and desorbs (the metal and its face: Ti on Ti(0001); the element that it takes: Cl; the atoms of that element that it already has: 2; its other ligands, which are O atoms: 0)", "what_changes": "the atoms of that element on the cell's terrace", "here": 4}], "method": {"slab": "The slab was cut from the bulk crystal, with 4 atomic layers. The lowest 2 are held at the bulk's places. For this record DFT relaxed all but the 32 held atoms of the slab's 71 (Ti₆₅Cl₆), in a periodic cell of 11.71 by 11.71 Å at 120° (1.19 nm²) that is 22.5 Å high.", "dft": "Plane-wave PAW DFT, with a cutoff of 510 eV (around which the plane waves fade out), a 3×3 mesh of k-points centred on Γ, Gaussian smearing of 0.2 eV and a dipole correction. Each gas is one molecule in a box, at the same cutoff. Structures were converged on r²SCAN+rVV10's own forces, to 0.03 eV/Å unless a doubt says otherwise, by our optimiser, in which a learned potential only chooses the next point. Each energy is then a single point with a search for lower electronic states, magnetic ones included. That search keeps the metal's magnetic order.", "search": "Paths were searched with the potential PET-MAD (PET-MAD-S 1.6, learned from r²SCAN without spin), with D3(BJ) added. From 4 choices of reacting atoms it relaxed 381 poses with the bonds half made, tried to climb from 12 of them to saddles, and drove the bonds from 40 other starts, and found 32 paths, repeats included. The choices were of these sorts: with Cl pulled along the terrace; with Cl pulled off the terrace. One of the lowest paths was then tried in DFT. Each saddle has a negative curvature in DFT, and was followed down on both sides. A lower path, or another reaction altogether, may exist. Beside those counts, a second search from 48 new starts, with another learned potential, offered DFT one further path. DFT's choice at that stage came from it. A further search with the first potential set a terrace's Cl down all around the group, and pulled it in from 8 places where it came to rest. That gave no path, or none that looked clearly better, for DFT to follow. The path from those searches leaves out a move of over 1 Å on the terrace. So a learned potential tried 204 hops, turns and uptakes, in search of a whole route, with any minima that the terrace's symmetry or an exchange of like atoms relates taken as one. DFT sized 1 route, by a few steps of relaxation at new minima, and across the proposed modes of new saddles. The record gives the best that DFT then followed, with each saddle converged and followed down on both sides. ", "zero_point_terms": "They are harmonic, from the vibrations of 10 atoms at and around the reacting bonds, with all the others held.", "warnings": "The optimiser's points go through the program's interface for dynamics, which can warn of a trajectory's energy whenever the search jumps to an unrelated structure. A real change of electronic state at a given structure shows against its single point, and is then listed as a doubt."}, "known_errors": ["This sort of step hasn't been checked against measurements. In a related check of 14 measured bonds of H, O, Cl and I atoms to metals, r²SCAN+rVV10 overbound by a mean 12% (28% in the four with a halogen), where RPBE erred by 5%.", "In 25 such steps whose site and path were searched again, from other seeds and harder, the barrier moved by a mean 0.09 eV (16%). It fell by 0.1 to 0.2 eV in four, and rose by 0.1 to 0.5 eV in six. ", "Energies are electronic ones, extrapolated to no smearing, with no zero-point, thermal or entropy terms and no spin–orbit coupling. They hold for this slab and coverage, and the slab's size wasn't varied for this case.", "The adatom stands for one that a step edge, an ion or earlier etching has supplied, and the cost of making it isn't included. Real metals often etch through a thicker reacted layer, or as dimers and trimers, which weren't calculated."], "doubts": ["The leaving molecule has an open shell, for which semilocal DFT without spin–orbit coupling is less sure. That bears only on the energies to the gas."], "reacting_bonds": {"mechanism_searched": "The adatom binds one more Cl, which may also stay bound to the terrace. The path ends at the adsorbed TiCl₃, if that has a minimum, and the desorption is then given only as an energy.", "bonds_to_form": ["Ti65–Cl69"], "bonds_free_to_break_or_stay": ["Ti50–Cl69", "Ti61–Cl69", "Ti62–Cl69"]}, "outcome": "One saddle was found on the path. The step's largest rise is from the surface before the step to the products apart. The path's end is barely a minimum, and would hardly last. At the path's end the new ligand is on 3 terrace atoms.", "values": [{"quantity": "barrier", "definition": "The energy of the saddle less that of the surface before the step.", "zero_point_term_to_add_eV": {"r²SCAN+rVV10": -0.01}}, {"quantity": "reverse barrier", "definition": "The energy of the saddle less that of the path's end.", "eV": {"r²SCAN+rVV10": 0.03, "rev-vdW-DF2": 0.02, "RPBE": 0.0}, "agreement": "The slab's 2 methods with dispersion span 0.01 eV.", "zero_point_term_to_add_eV": {"r²SCAN+rVV10": -0.01}}, {"quantity": "largest rise", "definition": "Each method's own largest rise from one state to a later one, between the reactants and the products, among the states that it calculated. In r²SCAN+rVV10 it's from the surface before the step to the products apart.", "eV": {"r²SCAN+rVV10": 5.11, "rev-vdW-DF2": 5.23, "RPBE": 3.43}, "agreement": "The slab's 2 methods with dispersion span 0.12 eV, or 2% of r²SCAN+rVV10's value.", "zero_point_term_to_add_eV": {"r²SCAN+rVV10": -0.04}}, {"quantity": "reaction energy", "definition": "The energy of the products apart less that of the surface before the step. It's negative where the step releases energy. The surface after is the lowest of 3 relaxed forms.", "eV": {"r²SCAN+rVV10": 5.11, "rev-vdW-DF2": 5.23, "RPBE": 3.43}, "agreement": "The slab's 2 methods with dispersion agree on the sign, and span 0.12 eV, or 2% of r²SCAN+rVV10's value. RPBE, without dispersion, has the same sign as r²SCAN+rVV10.", "zero_point_term_to_add_eV": {"r²SCAN+rVV10": -0.04}}, {"quantity": "reaction energy before anything leaves", "definition": "The energy of the path's end less that of the surface before the step. The path's end may not be the adsorbed product's lowest form.", "eV": {"r²SCAN+rVV10": 0.18, "RPBE": 0.22}, "zero_point_term_to_add_eV": {"r²SCAN+rVV10": -0.01}}, {"quantity": "desorption energy of what leaves", "definition": "The energy of the products apart less that of the path's end. It includes the surface's relaxation afterwards, and no barrier to it was searched for. The path's end may not be the adsorbed product's lowest form.", "eV": {"r²SCAN+rVV10": 4.92, "rev-vdW-DF2": 5.08, "RPBE": 3.21}, "agreement": "The slab's 2 methods with dispersion agree on the sign, and span 0.16 eV, or 3% of r²SCAN+rVV10's value. RPBE, without dispersion, has the same sign as r²SCAN+rVV10.", "zero_point_term_to_add_eV": {"r²SCAN+rVV10": -0.04}}], "rate_constants": {"about": "log₁₀ of rates in s⁻¹ over one saddle at one site, by harmonic transition-state theory. Each takes its method's energies, and r²SCAN+rVV10's quantum vibrations of the atoms that the zero-point terms cover, with those under 50 cm⁻¹ raised to that. The spread is that of the methods with dispersion. It isn't the whole error, since tunnelling, other paths, anharmonic motion and the other atoms' entropy are left out. None is given where a barrier is too low for the theory, or from a molecule that the method binds by under 3kT. They haven't been checked against measurements, and aren't rates of growth or etching.", "tables": [{"of": "From the surface before the step over the saddle. The products lie above this saddle, so the whole step can be far slower.", "rates": [{"celsius": 25, "log10_per_second": {"r²SCAN+rVV10": 9.2, "rev-vdW-DF2": 10.0, "RPBE": 9.2}, "spread_in_decades": 0.8}, {"celsius": 250, "log10_per_second": {"r²SCAN+rVV10": 10.7, "rev-vdW-DF2": 11.2, "RPBE": 10.7}, "spread_in_decades": 0.5}, {"celsius": 600, "log10_per_second": {"r²SCAN+rVV10": 11.5, "rev-vdW-DF2": 11.8, "RPBE": 11.5}, "spread_in_decades": 0.3}]}]}, "notes": ["In the surface after the step the other adsorbed Cl atoms are in the lowest arrangement that was relaxed for this record, so the energies to the gas include their rearranging.", "A separate search found no form of the adsorbed product that lies more than 0.05 eV below the path's end in r²SCAN+rVV10.", "rev-vdW-DF2's values are less sure, since the program warned of the surface after the step (unconfirmed state).", "In rev-vdW-DF2 the atoms' moments differ much from r²SCAN+rVV10's in the surface before the step, the surface after the step, the saddle and the path's end.", "In RPBE the atoms' moments differ much from r²SCAN+rVV10's in the surface before the step, the surface after the step, the saddle and the path's end."], "states": {"about": "All of these are r²SCAN+rVV10's, unless a key names another method. An atom's number is its place in the cell, and a bonded neighbour is any atom within about 1.3 times the sum of the covalent radii, which at a saddle can be a mere contact. Energies count from the surface before the step, with any arriving gas far away. An imaginary wavenumber is from DFT's curvature along a direction that the optimiser's model gave, so its size is a lower limit. Bader's charges are left out where their basins were doubtful, and on a slab with covalent bonds between like atoms, where their signs can mislead. Löwdin's are on another scale, and are too positive by the electrons that their orbitals miss, as their mean shows. Atoms' moments are Hirshfeld's. Where a molecule has no bound empty level, its LUMO is a state of its box. A d band's centre is taken from 10 eV below the Fermi level to 5 eV above. The dipole is the whole cell's, and is positive where its positive end is on top.", "in_order": [{"state": "the surface before the step", "is": "a minimum", "energy_eV": 0.0, "lengths_Å": {"Ti65–Cl69": 4.27, "Ti50–Cl69": 2.47, "Ti61–Cl69": 2.54, "Ti62–Cl69": 2.49}, "bonded_neighbours_Å": {"Ti50": "Cl69 2.47, 10 Ti at 2.76 to 3.31", "Ti61": "Cl69 2.54, Cl68 2.54, 9 Ti at 2.83 to 3.05", "Ti62": "Cl69 2.49, 9 Ti at 2.75 to 3.05", "Ti65": "Ti55 2.30, Ti56 3.24, Ti51 3.24, Ti54 3.28, Ti59 3.28, Ti60 3.31, Ti50 3.31, Cl67 2.43, Cl66 2.52", "Cl69": "Ti50 2.47, Ti62 2.49, Ti61 2.54"}, "loewdin_charges_e": {"Ti50": 0.29, "Ti61": 0.36, "Ti62": 0.28, "Ti65": 0.45, "Cl69": -0.32}, "moments_muB": {"cell": 9.98, "Ti50": -0.64, "Ti61": -0.78, "Ti62": -0.95, "Ti65": 0.9, "Cl69": -0.09}, "work_function_eV": 3.81, "d_band_centres_from_the_fermi_level_eV": {"Ti50": 1.0, "Ti61": 0.91, "Ti62": 0.94, "Ti65": 0.92}, "cell's_moment_by_method_muB": {"r²SCAN+rVV10": 10.0, "rev-vdW-DF2": 8.1, "RPBE": 10.5}, "dipole_e_Å": 0.19}, {"state": "the path's start", "is": "a minimum", "energy_eV": 0.0, "lengths_Å": {"Ti65–Cl69": 4.27, "Ti50–Cl69": 2.47, "Ti61–Cl69": 2.54, "Ti62–Cl69": 2.49}}, {"state": "the saddle", "is": "a saddle", "lengths_Å": {"Ti65–Cl69": 3.05, "Ti50–Cl69": 2.5, "Ti61–Cl69": 3.74, "Ti62–Cl69": 2.55}, "angles_deg": {"Ti50–Cl69–Ti65": 69, "Ti61–Cl69–Ti65": 119, "Ti62–Cl69–Ti65": 128}, "imaginary_wavenumber_per_cm": 71, "bonded_neighbours_Å": {"Ti50": "Cl69 2.50, 10 Ti at 2.75 to 3.18", "Ti61": "Cl68 2.48, 9 Ti at 2.78 to 3.08", "Ti62": "Cl69 2.55, 9 Ti at 2.78 to 3.08", "Ti65": "Ti55 2.32, Ti51 3.11, Ti50 3.18, Ti54 3.23, Ti56 3.28, Cl67 2.44, Cl66 2.68", "Cl69": "Ti50 2.50, Ti62 2.55, Ti51 2.60"}, "loewdin_charges_e": {"Ti50": 0.25, "Ti61": 0.3, "Ti62": 0.27, "Ti65": 0.49, "Cl69": -0.34}, "moments_muB": {"cell": 10.26, "Ti50": -0.59, "Ti61": -0.87, "Ti62": -0.94, "Ti65": 1.06, "Cl69": -0.08}, "work_function_eV": 3.79, "dipole_e_Å": 0.2, "other_bonds_since_the_reactants": "Ti51–Cl69 formed"}, {"state": "the path's end", "is": "a minimum", "energy_eV": 0.18, "lengths_Å": {"Ti65–Cl69": 2.67, "Ti50–Cl69": 2.5, "Ti61–Cl69": 3.9, "Ti62–Cl69": 2.68}, "bonded_neighbours_Å": {"Ti50": "Cl69 2.50, 10 Ti at 2.75 to 3.09", "Ti61": "Cl68 2.49, 9 Ti at 2.78 to 3.05", "Ti62": "Cl69 2.68, 9 Ti at 2.79 to 3.06", "Ti65": "Ti55 2.35, Ti51 3.05, Ti50 3.09, Ti54 3.22, Ti56 3.34, Cl67 2.44, Cl69 2.67, Cl66 2.78", "Cl69": "Ti50 2.50, Ti51 2.58, Ti65 2.67, Ti62 2.68"}, "loewdin_charges_e": {"Ti50": 0.24, "Ti61": 0.29, "Ti62": 0.27, "Ti65": 0.51, "Cl69": -0.32}, "moments_muB": {"cell": 10.19, "Ti50": -0.56, "Ti61": -0.92, "Ti62": -1.03, "Ti65": 1.06, "Cl69": -0.07}, "work_function_eV": 3.78, "other_bonds_since_the_reactants": "Ti51–Cl69 formed"}, {"state": "the surface after the step", "is": "a minimum", "bonded_neighbours_Å": {"Ti50": "9 Ti at 2.75 to 2.93", "Ti61": "9 Ti at 2.72 to 2.97", "Ti62": "Cl71 2.49, 9 Ti at 2.80 to 3.00"}, "loewdin_charges_e": {"Ti50": 0.2, "Ti61": 0.18, "Ti62": 0.3}, "moments_muB": {"cell": 4.27, "Ti50": -1.34, "Ti61": -1.27, "Ti62": -1.18}, "work_function_eV": 4.03, "cell's_moment_by_method_muB": {"r²SCAN+rVV10": 4.3, "rev-vdW-DF2": 10.4, "RPBE": 4.8}, "dipole_e_Å": 0.03}, {"state": "the leaving gas", "is": "a molecule of TiCl₃", "lengths_Å": {"Ti65–Cl69": 2.19}, "bonded_neighbours_Å": {"Ti65": "Cl69 2.19, Cl67 2.19, Cl66 2.19", "Cl69": "Ti65 2.19"}, "bader_charges_e": {"Ti65": 1.76, "Cl69": -0.58}, "loewdin_charges_e": {"Ti65": 1.1, "Cl69": -0.33, "mean of all atoms": 0.03}, "moments_muB": {"molecule": 1.0, "Ti65": 1.03}, "homo_lumo_gap_eV": {"r²SCAN+rVV10": 1.98}}]}, "structures": {"about": "Positions in Å of the reacting groups and the atoms that hold them, with the vacuum along +z. The minima and saddles are r²SCAN+rVV10's. The slab is periodic in its plane, so two bonded atoms may be printed a cell apart.", "the path's start": "Ti50 0.09 3.47 12.98; Ti51 -1.37 5.92 12.96; Ti52 -2.94 8.46 13.18; Ti54 2.85 3.53 13.14; Ti55 1.45 5.93 12.43; Ti56 0.04 8.36 12.96; Ti59 4.22 5.91 13.14; Ti60 2.90 8.32 12.98; Ti61 -1.44 0.83 13.11; Ti62 -2.92 3.45 12.93; Ti65 1.35 5.98 14.73; Cl66 -0.80 7.23 15.10; Cl67 3.40 4.80 15.33; Cl69 -1.43 2.74 14.79", "the saddle": "Ti50 0.11 3.44 12.92; Ti51 -1.40 5.90 13.01; Ti52 -2.89 8.43 13.21; Ti54 2.85 3.56 13.15; Ti55 1.41 5.90 12.43; Ti56 0.09 8.36 12.98; Ti59 4.22 5.92 13.16; Ti60 2.90 8.37 13.01; Ti61 -1.37 0.83 13.02; Ti62 -2.90 3.51 12.95; Ti65 1.19 5.82 14.74; Cl66 -0.96 7.40 15.03; Cl67 3.34 4.85 15.34; Cl69 -1.32 4.08 14.86", "the path's end": "Ti50 0.10 3.41 12.91; Ti51 -1.40 5.92 12.99; Ti52 -2.89 8.44 13.22; Ti54 2.84 3.55 13.14; Ti55 1.40 5.89 12.44; Ti56 0.10 8.35 12.98; Ti59 4.22 5.90 13.17; Ti60 2.92 8.38 13.00; Ti61 -1.37 0.83 13.00; Ti62 -2.86 3.49 12.98; Ti65 1.07 5.70 14.76; Cl66 -1.06 7.47 14.99; Cl67 3.29 4.86 15.34; Cl69 -1.15 4.22 14.91"}, "notes_on_the_results": {"doubts": ["This slab's lowest state is magnetic in r²SCAN+rVV10, and more weakly so in RPBE, which wasn't checked against a measurement."]}, "run_times": ["search for an adatom's site with the learned potential PET-MAD and D3(BJ), 2 runs (71 atoms): 360 to 745 s each on 16 vCPUs (AMD EPYC).", "r²SCAN+rVV10 relaxation, with the learned potential PET-MAD choosing the steps, 13 runs (67 to 71 atoms): 344 to 1,908 s each on 32 vCPUs (AMD EPYC, AMD EPYC 9755, Intel Xeon).", "r²SCAN+rVV10 single point, with a search for lower electronic states, 21 runs (67 to 71 atoms): 221 to 1,711 s each on 32 vCPUs (AMD EPYC, AMD EPYC 9755, Intel Xeon, Intel Xeon 6975P-C).", "r²SCAN+rVV10 relaxations of a molecule in the DFT code, from several shapes and spins (4 atoms): 336 s on 8 vCPUs (AMD EPYC).", "starts for a second search with the learned potential PET-MAD and D3(BJ), 2 runs (71 atoms): 149 to 210 s each on 8 vCPUs (AMD EPYC, Intel Xeon).", "searches for saddles and their ends with a learned potential, and not DFT, 7 runs (71 atoms): 4 to 38 s each on one shared H100.", "single points on a second search's paths with the learned potential PET-MAD and D3(BJ), 2 runs (71 atoms): 49 to 60 s each on 4 vCPUs (Intel Xeon).", "search for the step's paths with the learned potential PET-MAD and D3(BJ), 2 runs (71 atoms): 491 to 944 s each on 16 vCPUs (AMD EPYC, Intel Xeon).", "r²SCAN+rVV10 search for saddles and their ends in the DFT code, with the learned potential PET-MAD choosing the steps, 2 runs (71 atoms): 3,522 to 24,704 s each on 32 vCPUs (AMD EPYC 9755, Intel Xeon).", "relaxations with the learned potential PET-MAD and D3(BJ) (67 atoms): 197 s on 8 vCPUs (AMD EPYC).", "r²SCAN+rVV10 relaxation of a molecule in the DFT code, with the learned potential PET-MAD choosing the steps, 2 runs (4 atoms): 54 to 82 s each on 8 vCPUs (AMD EPYC, Intel Xeon).", "r²SCAN+rVV10 single point of a molecule in the DFT code, with a search for lower electronic states, 2 runs (4 atoms): 42 to 56 s each on 8 vCPUs (Intel Xeon).", "rev-vdW-DF2 single point of a molecule in the DFT code, with a search for lower electronic states (4 atoms): 100 s on 8 vCPUs (Intel Xeon).", "RPBE single point of a molecule in the DFT code, with a search for lower electronic states (4 atoms): 62 s on 8 vCPUs (Intel Xeon).", "rev-vdW-DF2 single point, with a search for lower electronic states, 3 runs (71 atoms): 754 to 1,319 s each on 32 vCPUs (AMD EPYC 9755, Intel Xeon).", "RPBE single point, with a search for lower electronic states, 3 runs (71 atoms): 181 to 1,424 s each on 32 vCPUs (AMD EPYC, AMD EPYC 9755, Intel Xeon 6975P-C).", "rev-vdW-DF2 single points on 5 structures in the DFT code, with a search for lower electronic states (71 atoms): 5,513 s on 32 vCPUs (AMD EPYC 9755).", "RPBE single points on 5 structures in the DFT code, with a search for lower electronic states (71 atoms): 3,108 s on 32 vCPUs (AMD EPYC 9755).", "r²SCAN+rVV10 force constants by finite differences in the DFT code, 9 runs (67 to 71 atoms): 1,047 to 5,613 s each on 32 vCPUs (AMD EPYC, AMD EPYC 9755, Intel Xeon).", "r²SCAN+rVV10 force constants by finite differences in the DFT code (4 atoms): 248 s on 8 vCPUs (Intel Xeon).", "search for paths from an adatom's other sides with the learned potential PET-MAD and D3(BJ) (71 atoms): 1,896 s on 16 vCPUs (AMD EPYC).", "relaxations with a learned potential, and not DFT (71 atoms): 1 s on one shared H100.", "r²SCAN+rVV10 rough relaxation of a proposed saddle across its mode in the DFT code, with the learned potential PET-MAD choosing the steps (71 atoms): 662 s on 32 vCPUs (AMD EPYC 9755).", "rev-vdW-DF2 single points on 2 structures in the DFT code, with a search for lower electronic states (71 atoms): 1,544 s on 32 vCPUs (AMD EPYC 9755).", "RPBE single points on 2 structures in the DFT code, with a search for lower electronic states (71 atoms): 987 s on 32 vCPUs (AMD EPYC 9755)."]}